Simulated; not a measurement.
{"formula": "ZrO2", "crystal": "monoclinic ZrO2", "space_group": "P2_1/c", "property": "how much a point defect lowers the lattice thermal conductivity", "of": {"defect": "As on Zr's site", "site": "4e (0.2237, 0.0419, 0.2903)", "charge": -1, "unpaired_electrons": 0, "guest's_distance_from_that_site_in_r²SCAN_Å": 0.4, "masses_amu": {"As": 74.9, "Zr": 91.2}, "1e20_per_cm3_as_percent_of_the_atoms": 0.12}, "series": ["Defects on Zr's site in monoclinic ZrO2, at a charge of −1, as scatterers of heat", "As on Zr's site in monoclinic ZrO2, at each charge, as a scatterer of heat", "As on Zr's site in different crystals, at a charge of −1, as a scatterer of heat"], "method": {"programs": "VASP 6.6.1 for the forces, phono3py 4.13 for three-phonon scattering and the Boltzmann equation, FourPhonon 1.3 for four-phonon scattering, and our own scripts for the sum over the three lowest branches, isotope scattering (by Tamura's formula), relaxations, force constants and T-matrix", "steps": ["The defect's spin and starting structure were taken from a separate search of ours in VASP, among several structures. By that search's energies in r²SCAN, set against HSE06's band edges, this is its stable charge for Fermi levels from 2.32 to 4.91 eV above the valence-band top, in a gap of 5.21 eV.", "It was relaxed in r²SCAN in supercells of 72 and 144 sites, and from r²SCAN's structure in HSE06 and in PBEsol in 72, each at that method's own lattice constants, in a uniform background charge. Its distances and stretching constants are given for the large supercell in r²SCAN, and for the small one in the other two.", "In each of those, force constants were calculated for the guest and its first neighbours, and for any far-moved or spin-bearing atoms and their neighbours, by moves of ±0.02 Å, with symmetry used for equivalent atoms. In r²SCAN's small supercell that was done for the nearest 14 atoms, out to about the second neighbours, and every method takes the outer ones' part from there. HSE06 and PBEsol take the change from the small supercell to the large one from r²SCAN. Further out, to about 9 Å, the change in the force constants comes from the defect's strain and the pure crystal's third-order constants.", "Each phonon's rate of scattering is the T-matrix's, which holds to all orders for one defect in an endless crystal (after Mingo and others, 2010). It's averaged over the defect's orientations, multiplied by the concentration, and added to the phonon's other rates. A rate that is given for a frequency is a weighted mean over the phonons within about 12% of it, each scaled to it as the fourth power (or within about 20% and as the square, for the pure crystal's). So near a sharp resonance it can be far from the rate at that very frequency. Mass and bonds interfere, so their separate parts don't add up to the whole. A resonance here is a frequency at which one scattering channel's phase shift rises through an odd multiple of π/2, where that channel scatters as strongly as it can. It may be sharp or very broad, and is counted only if the shift goes on by at least 0.1π before it falls back. The shifts are found with the crystal's spectrum smoothed over about 0.2% of its highest frequency, so a resonance that needs a sharper feature of that spectrum, such as a flat band's edge, isn't counted. In 200 tests on coarser grids of frequencies and wavevectors, 96% gave the same result within 3%. In the others the lowest resonance moved by up to 60%, or was found on only one grid.", "The pure crystal was relaxed in each method, at 0 K and with no thermal expansion. HSE06's was relaxed in r²SCAN with the hybrid's change in the forces and stress added, as found in a supercell of 72 atoms.", "Its harmonic force constants come from moving each atom by ±0.02 Å, in r²SCAN in a supercell of 144 atoms. HSE06's and PBEsol's are those, plus the method's own difference from r²SCAN in 72 atoms. Each supercell has one k-point, away from Γ, and a cutoff of 420 eV. The dipoles' long-range part has VASP's Born charges in PBEsol, and the electronic permittivity in r²SCAN from our DFT code. It's multiplied by 1.04 in HSE06 and 0.92 in PBEsol, as fitted to their distant force constants.", "Its third- and fourth-order constants were fitted to the forces in small, randomly shaken supercells, in r²SCAN and in PBEsol. HSE06 has no fit of its own. It takes r²SCAN's, with the third order multiplied by 1.03, the ratio of the two methods' cubic forces in one shaken supercell.", "The conductivity is the lattice's alone, with three-phonon, four-phonon and natural isotope scattering, and is a mean over directions unless one is named. Relaxation times were summed over a mesh of 2,197 wavevectors, except in the three lowest branches, which our own script summed over 6,000 distinct ones that crowd towards Γ. There the three- and four-phonon rates are interpolated, with the three-phonon ones near Γ calculated on meshes two and four times as fine. For longer waves than were calculated, both are taken to fall as the square of the frequency. What the full solution of the Boltzmann equation adds to the relaxation times' result was taken from a mesh of 125 wavevectors, and the tunnelling between branches was added."], "known_error": "This method missed our pass mark against measurements at 300 K. For 11 impurities that give few free carriers, r²SCAN's added thermal resistivity is typically off by a factor of 1.6, either way, where the mark was 1.5. The worst three are off by 2.5 to 3, and the conductivity itself typically by 22%. Of 21 pairs of their samples that differ clearly, 15 are in the right order. A twelfth impurity gave no result. No oxide is in that check. It's much worse for dopants that give free carriers. For five in Si, 3C-SiC and GaN, the measured added resistivity is typically four times r²SCAN's, and can be far more, probably because the carriers' own scattering is left out. So these values aren't those of a crystal with that many free carriers. The change in the force constants is cut off beyond the nearest atoms, in every method alike. Against r²SCAN's own forces for a frozen sound wave, on ten dopants, that put the bonds' part of the scattering off by about 10% in the middle of the acoustic band, and by a typical factor of 1.5 (2.7 at worst) at the lowest frequencies tested, either way. Against published calculations of 12 defects, r²SCAN's added resistivity is within 40% for nine. For three shallow dopants it's about two to four times smaller than theirs, which we haven't explained."}, "results": {"r²SCAN": {"mean_conductivity_at_300_K_without_free_carriers_W_per_m_K": {"pure": 10.9, "1e17 per cm³": 10.9, "1e18 per cm³": 10.9, "1e19 per cm³": 10.7, "1e20 per cm³": 9.85, "1e21 per cm³": 6.57}, "defects_per_cm3_that_lower_it_by": {"a tenth": 1.1e+20, "half": "over 1e21"}, "with_1e20_defects_per_cm3": {"fall_at_300_K_percent": 9.4, "added_thermal_resistivity_at_300_K_m_K_per_kW": 9.5, "conductivity_at_300_K_with_part_of_the_scattering_W_per_m_K": {"the change of mass alone": 10.8, "the change of the bonds alone": 9.74}, "other_conductivities_W_per_m_K": {"along a, at 300 K": {"pure": 10.6, "with_defects": 9.57}, "along b, at 300 K": {"pure": 12.6, "with_defects": 11.4}, "across a and b, at 300 K": {"pure": 9.39, "with_defects": 8.53}, "at 200 K": {"pure": 17.6, "with_defects": 14.9}, "at 400 K": {"pure": 8.03, "with_defects": 7.5}, "at 600 K": {"pure": 5.47, "with_defects": 5.26}, "with boundaries that limit free paths to 20 nm, at 300 K": {"pure": 5.2, "with_defects": 4.76}, "with boundaries that limit free paths to 100 nm, at 300 K": {"pure": 7.6, "with_defects": 6.83}, "with boundaries that limit free paths to 1000 nm, at 300 K": {"pure": 9.68, "with_defects": 8.7}}, "below_which_half_of_the_heat_is_carried_by_relaxation_times_at_300_K": {"frequency_THz": {"pure": 2.9}, "free_path_nm": {"pure": 27}}, "mean_scattering_rates_of_phonons_at_300_K_per_ns": {"1.5 THz": {"by_the_defects": 0.95, "by_their_mass_alone": 0.016, "by_their_bonds_alone": 0.98, "in_the_pure_crystal": 55}, "2 THz": {"by_the_defects": 3.3, "by_their_mass_alone": 0.054, "by_their_bonds_alone": 3.6, "in_the_pure_crystal": 85}, "3 THz": {"by_the_defects": 26, "by_their_mass_alone": 0.38, "by_their_bonds_alone": 33, "in_the_pure_crystal": 170}, "4 THz": {"by_the_defects": 62, "by_their_mass_alone": 1.4, "by_their_bonds_alone": 76, "in_the_pure_crystal": 270}, "6 THz": {"by_the_defects": 82, "by_their_mass_alone": 4.4, "by_their_bonds_alone": 82, "in_the_pure_crystal": 480}, "8 THz": {"by_the_defects": 110, "by_their_mass_alone": 4.7, "by_their_bonds_alone": 110, "in_the_pure_crystal": 680}}}, "lowest_resonance": {"frequency_THz": 8.3}, "the_guest's_neighbours": [{"to": "2 O", "distance_Å": 1.83, "stretching_constant_eV_per_Å2": 10.4}, {"to": "1 O", "distance_Å": 1.87, "stretching_constant_eV_per_Å2": 8.9}, {"to": "1 O", "distance_Å": 2.58, "stretching_constant_eV_per_Å2": -0.9}, {"to": "1 O", "distance_Å": 2.62, "stretching_constant_eV_per_Å2": -1.1}, {"to": "1 O", "distance_Å": 2.64, "stretching_constant_eV_per_Å2": -0.9}, {"to": "1 O", "distance_Å": 2.72, "stretching_constant_eV_per_Å2": -0.8}], "Zr's_neighbours_in_the_pure_crystal": [{"to": "1 O", "distance_Å": 2.06, "stretching_constant_eV_per_Å2": 6.4}, {"to": "1 O", "distance_Å": 2.07, "stretching_constant_eV_per_Å2": 5.7}, {"to": "1 O", "distance_Å": 2.15, "stretching_constant_eV_per_Å2": 3.5}, {"to": "2 O", "distance_Å": 2.17, "stretching_constant_eV_per_Å2": 3.2}, {"to": "1 O", "distance_Å": 2.26, "stretching_constant_eV_per_Å2": 1.2}, {"to": "1 O", "distance_Å": 2.26, "stretching_constant_eV_per_Å2": -0.1}], "principal_stiffnesses_against_moving_that_atom_alone_eV_per_Å2": {"As": [17.5, 20.7, 24.2], "Zr in the pure crystal": [21.6, 22.9, 23.0]}}, "HSE06": {"mean_conductivity_at_300_K_without_free_carriers_W_per_m_K": {"pure": 10.7, "1e17 per cm³": 10.7, "1e18 per cm³": 10.7, "1e19 per cm³": 10.6, "1e20 per cm³": 9.74, "1e21 per cm³": 6.57}, "defects_per_cm3_that_lower_it_by": {"a tenth": 1.1e+20, "half": "over 1e21"}, "with_1e20_defects_per_cm3": {"fall_at_300_K_percent": 9.0, "added_thermal_resistivity_at_300_K_m_K_per_kW": 9.2, "conductivity_at_300_K_with_part_of_the_scattering_W_per_m_K": {"the change of mass alone": 10.7, "the change of the bonds alone": 9.64}, "other_conductivities_W_per_m_K": {"along a, at 300 K": {"pure": 10.7, "with_defects": 9.68}, "along b, at 300 K": {"pure": 12.0, "with_defects": 10.9}, "across a and b, at 300 K": {"pure": 9.44, "with_defects": 8.62}, "at 200 K": {"pure": 17.5, "with_defects": 14.9}, "at 400 K": {"pure": 7.95, "with_defects": 7.45}, "at 600 K": {"pure": 5.42, "with_defects": 5.22}, "with boundaries that limit free paths to 20 nm, at 300 K": {"pure": 5.15, "with_defects": 4.72}, "with boundaries that limit free paths to 100 nm, at 300 K": {"pure": 7.5, "with_defects": 6.75}, "with boundaries that limit free paths to 1000 nm, at 300 K": {"pure": 9.53, "with_defects": 8.6}}, "below_which_half_of_the_heat_is_carried_by_relaxation_times_at_300_K": {"frequency_THz": {"pure": 2.9}, "free_path_nm": {"pure": 27}}, "mean_scattering_rates_of_phonons_at_300_K_per_ns": {"1.5 THz": {"by_the_defects": 0.9, "by_their_mass_alone": 0.015, "by_their_bonds_alone": 0.93, "in_the_pure_crystal": 54}, "2 THz": {"by_the_defects": 3.1, "by_their_mass_alone": 0.051, "by_their_bonds_alone": 3.3, "in_the_pure_crystal": 86}, "3 THz": {"by_the_defects": 24, "by_their_mass_alone": 0.36, "by_their_bonds_alone": 30, "in_the_pure_crystal": 170}, "4 THz": {"by_the_defects": 61, "by_their_mass_alone": 1.4, "by_their_bonds_alone": 74, "in_the_pure_crystal": 280}, "6 THz": {"by_the_defects": 84, "by_their_mass_alone": 4.4, "by_their_bonds_alone": 84, "in_the_pure_crystal": 490}, "8 THz": {"by_the_defects": 110, "by_their_mass_alone": 4.6, "by_their_bonds_alone": 120, "in_the_pure_crystal": 690}}}, "lowest_resonance": {"frequency_THz": 8.4}, "the_guest's_neighbours": [{"to": "2 O", "distance_Å": 1.82, "stretching_constant_eV_per_Å2": 11.4}, {"to": "1 O", "distance_Å": 1.86, "stretching_constant_eV_per_Å2": 10.1}, {"to": "1 O", "distance_Å": 2.58, "stretching_constant_eV_per_Å2": -1.1}, {"to": "1 O", "distance_Å": 2.62, "stretching_constant_eV_per_Å2": -1.4}, {"to": "1 O", "distance_Å": 2.63, "stretching_constant_eV_per_Å2": -1.0}, {"to": "1 O", "distance_Å": 2.72, "stretching_constant_eV_per_Å2": -0.9}], "Zr's_neighbours_in_the_pure_crystal": [{"to": "1 O", "distance_Å": 2.05, "stretching_constant_eV_per_Å2": 6.2}, {"to": "1 O", "distance_Å": 2.06, "stretching_constant_eV_per_Å2": 5.4}, {"to": "3 O", "distance_Å": 2.15, "stretching_constant_eV_per_Å2": 3.3}, {"to": "1 O", "distance_Å": 2.25, "stretching_constant_eV_per_Å2": 1.0}, {"to": "1 O", "distance_Å": 2.26, "stretching_constant_eV_per_Å2": -0.5}], "principal_stiffnesses_against_moving_that_atom_alone_eV_per_Å2": {"As": [18.8, 22.0, 25.7], "Zr in the pure crystal": [22.1, 23.4, 23.7]}}, "PBEsol": {"mean_conductivity_at_300_K_without_free_carriers_W_per_m_K": {"pure": 10.8, "1e17 per cm³": 10.8, "1e18 per cm³": 10.8, "1e19 per cm³": 10.7, "1e20 per cm³": 9.95, "1e21 per cm³": 6.86}, "defects_per_cm3_that_lower_it_by": {"a tenth": 1.3e+20, "half": "over 1e21"}, "with_1e20_defects_per_cm3": {"fall_at_300_K_percent": 8.3, "added_thermal_resistivity_at_300_K_m_K_per_kW": 8.3, "conductivity_at_300_K_with_part_of_the_scattering_W_per_m_K": {"the change of mass alone": 10.8, "the change of the bonds alone": 9.82}, "other_conductivities_W_per_m_K": {"along a, at 300 K": {"pure": 10.4, "with_defects": 9.56}, "along b, at 300 K": {"pure": 12.8, "with_defects": 11.7}, "across a and b, at 300 K": {"pure": 9.34, "with_defects": 8.57}, "at 200 K": {"pure": 17.9, "with_defects": 15.4}, "at 400 K": {"pure": 7.98, "with_defects": 7.53}, "at 600 K": {"pure": 5.42, "with_defects": 5.24}, "with boundaries that limit free paths to 20 nm, at 300 K": {"pure": 5.16, "with_defects": 4.76}, "with boundaries that limit free paths to 100 nm, at 300 K": {"pure": 7.55, "with_defects": 6.86}, "with boundaries that limit free paths to 1000 nm, at 300 K": {"pure": 9.64, "with_defects": 8.77}}, "below_which_half_of_the_heat_is_carried_by_relaxation_times_at_300_K": {"frequency_THz": {"pure": 2.8}, "free_path_nm": {"pure": 28}}, "mean_scattering_rates_of_phonons_at_300_K_per_ns": {"1.5 THz": {"by_the_defects": 0.77, "by_their_mass_alone": 0.017, "by_their_bonds_alone": 0.81, "in_the_pure_crystal": 55}, "2 THz": {"by_the_defects": 2.7, "by_their_mass_alone": 0.056, "by_their_bonds_alone": 3.0, "in_the_pure_crystal": 86}, "3 THz": {"by_the_defects": 23, "by_their_mass_alone": 0.41, "by_their_bonds_alone": 33, "in_the_pure_crystal": 170}, "4 THz": {"by_the_defects": 62, "by_their_mass_alone": 1.4, "by_their_bonds_alone": 76, "in_the_pure_crystal": 270}, "6 THz": {"by_the_defects": 71, "by_their_mass_alone": 4.1, "by_their_bonds_alone": 73, "in_the_pure_crystal": 480}, "8 THz": {"by_the_defects": 95, "by_their_mass_alone": 4.7, "by_their_bonds_alone": 97, "in_the_pure_crystal": 710}}}, "lowest_resonance": {"frequency_THz": 8.2}, "the_guest's_neighbours": [{"to": "1 O", "distance_Å": 1.86, "stretching_constant_eV_per_Å2": 8.4}, {"to": "1 O", "distance_Å": 1.87, "stretching_constant_eV_per_Å2": 7.7}, {"to": "1 O", "distance_Å": 1.9, "stretching_constant_eV_per_Å2": 7.1}, {"to": "1 O", "distance_Å": 2.51, "stretching_constant_eV_per_Å2": -1.1}, {"to": "1 O", "distance_Å": 2.53, "stretching_constant_eV_per_Å2": -1.5}, {"to": "1 O", "distance_Å": 2.54, "stretching_constant_eV_per_Å2": -1.2}, {"to": "1 O", "distance_Å": 2.65, "stretching_constant_eV_per_Å2": -1.0}], "Zr's_neighbours_in_the_pure_crystal": [{"to": "1 O", "distance_Å": 2.05, "stretching_constant_eV_per_Å2": 6.1}, {"to": "1 O", "distance_Å": 2.06, "stretching_constant_eV_per_Å2": 5.7}, {"to": "1 O", "distance_Å": 2.15, "stretching_constant_eV_per_Å2": 3.6}, {"to": "1 O", "distance_Å": 2.15, "stretching_constant_eV_per_Å2": 3.3}, {"to": "1 O", "distance_Å": 2.17, "stretching_constant_eV_per_Å2": 3.3}, {"to": "1 O", "distance_Å": 2.23, "stretching_constant_eV_per_Å2": 1.7}, {"to": "1 O", "distance_Å": 2.25, "stretching_constant_eV_per_Å2": 0.0}], "principal_stiffnesses_against_moving_that_atom_alone_eV_per_Å2": {"As": [15.4, 17.3, 20.5], "Zr in the pure crystal": [21.0, 22.5, 22.7]}}}, "agreement": "At 300 K, 1e20 of these defects per cm³ lower the mean conductivity by 9.4% in r²SCAN, 9% in HSE06 and 8.3% in PBEsol. So the methods agree closely on the added resistivity, whose largest value is 1.14 times the smallest. Beside that of the Zr that it replaces, the guest's mean stiffness is 7% lower in r²SCAN, 4% lower in HSE06 and 20% lower in PBEsol. In every method the change of the bonds alone scatters more than that of mass. The lowest resonance is at 8.3 THz in r²SCAN, 8.4 THz in HSE06 and 8.2 THz in PBEsol.", "structure": {"host": {"cell_in_Å": {"r²SCAN": {"a": 5.153, "b": 5.229, "c": 5.327, "β": 99.356}, "HSE06": {"a": 5.146, "b": 5.204, "c": 5.318, "β": 99.431}, "PBEsol": {"a": 5.128, "b": 5.215, "c": 5.293, "β": 99.557}}, "sites_in_r²SCAN": [["Zr", "4e", 0.2237, 0.0419, 0.2903], ["O", "4e", 0.0506, 0.7425, 0.5215], ["O", "4e", 0.4302, 0.1654, 0.6567]], "starting_structure": "a measured one from the Crystallography Open Database"}, "the_guest's_place_in_r²SCAN_as_fractions_of_the_cell": [0.299, 0.059, 0.314], "nearby_atoms_in_r²SCAN_in_Å_from_the_guest_with_x_along_a_and_y_in_the_plane_of_a_and_b": [["As", 0.0, 0.0, 0.0], ["O", 0.83, 1.42, -0.81], ["O", 1.49, -1.05, 0.12], ["O", 0.44, 0.6, 1.71], ["O", -2.08, 1.15, 1.01], ["O", -1.57, -1.76, 1.15], ["O", -1.11, -1.7, -1.68], ["O", -1.61, 1.09, -1.9], ["Zr", 2.19, -0.54, 2.12], ["Zr", -0.85, 2.1, 2.51], ["Zr", 0.02, 2.07, -2.76], ["O", 3.23, 1.05, 0.87]]}, "notes": {"on all the methods": ["These values are for this defect alone, spread at random, with no clusters or precipitates. The higher concentrations may be far more than the crystal can dissolve.", "A charged defect comes with free carriers or with other defects that balance its charge, and their own scattering is left out, as is any heat that carriers conduct. For a shallow dopant, the free carriers can scatter more than the dopant does.", "The charge's pull on the ions is included only within the supercell. In 16 tests in r²SCAN, carrying it on to 11 Å by Coulomb's law typically raised the added resistivity by about 10% (from −4 to +21%), so it's probably a little low here, unless other charges screen that pull. The rates at the lowest frequencies typically rose by half, and at most nearly threefold, while some others fell. In 56 more tests it moved the lowest resonance by over 10% in about a tenth, and at most by a factor of two.", "Spin–orbit coupling is left out.", "In r²SCAN, the added resistivity at 1e20 per cm³ changes by 1.2% without the finest mesh of wavevectors, by relaxation times, and by 1.1% if the second neighbours' own force constants come from the strain alone.", "One of the pure crystal's shear moduli can be found from its long waves in two ways, which elasticity requires to agree. As speeds of sound, they differ by 9% in r²SCAN, probably from errors in the supercell's most distant force constants. ", "The fit of r²SCAN's third-order constants leaves 11% of the cubic forces unexplained, against 3 to 6% in most of our crystals, so the pure crystal's scattering is less sure.", "The pure crystal's own force constants and scattering rates were calculated once beforehand, in 842 core-hours, which the runs below leave out.", "VASP prints its BRMIX warning once in a charged cell's first, rough run, since that starts from neutral atoms' density. That one is harmless."]}, "run_times": ["r²SCAN relaxation in VASP (72 atoms): 753 s on 16 vCPUs (AMD EPYC).", "r²SCAN force constants in VASP, 3 runs (72 atoms): 1,452 to 2,150 s each on 16 vCPUs (AMD EPYC).", "the change in the force constants, and the supercell's stability, 4 runs: 1 to 2 s each on 4 vCPUs (AMD EPYC, Intel Xeon).", "r²SCAN relaxation in VASP, 2 runs (144 atoms): 343 to 3,037 s each on 32 vCPUs (AMD EPYC).", "r²SCAN force constants in VASP, 8 runs (144 atoms): 1,135 to 2,216 s each on 32 vCPUs (AMD EPYC, Intel Xeon).", "the T-matrix, and the Boltzmann equation in phono3py, 3 runs: 164 to 204 s each on 16 vCPUs (AMD EPYC, Intel Xeon).", "the scattering's phase shifts, for any resonances, 3 runs: 78 to 88 s each on 16 vCPUs (Intel Xeon).", "HSE06 relaxation in VASP (72 atoms): 1,002 s on 32 vCPUs (Intel Xeon).", "HSE06 force constants in VASP, 4 runs (72 atoms): 2,154 to 2,541 s each on 32 vCPUs (AMD EPYC, Intel Xeon).", "PBEsol relaxation in VASP (72 atoms): 342 s on 16 vCPUs (AMD EPYC).", "PBEsol force constants in VASP (72 atoms): 1,949 s on 16 vCPUs (AMD EPYC)."]}